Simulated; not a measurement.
{"formula": "Lu2WO6", "space_group": "P2_12_12_1", "property": "infrared spectrum", "method": {"name": "r²SCAN, from the harmonic vibrations at Γ and the Born charges", "program": "dft", "known_error": "In our tests of r²SCAN on 200 measured infrared and Raman lines of 41 crystals, half of the frequencies were within 1.6% and nine in ten within 7%, soft ones worst, but no intensity was compared with a measurement."}, "notes": ["By symmetry, the optical modes are 27A, seen in Raman spectra alone; and 26B1 + 26B2 + 26B3, seen in both Raman and infrared spectra.", "Only a few kinds of bond are examined in naming a mode's motion, so it may also stretch others.", "The lines are at their harmonic, transverse frequencies. Stability away from Γ wasn't calculated. Intensities are areas, averaged over directions and for a mole of the formula as it's written. A relative one has the largest as 100, and is null where symmetry forbids the line. Brackets give the direction of the field that is absorbed. Only the main shares of the kinetic energy are given.", "The values leave out spin–orbit coupling.", "The remaining notes are on the crystal's structure and ground state.", "In a wide-gap oxide of Ti, V, Nb, Ta, Mo or W, the gap in r²SCAN is typically 0 to 15% below the measured edge of absorption, by our tests.", "With spin–orbit coupling a gap in r²SCAN is usually too narrow, so it needn't be nearer the real one than the gap without."], "caution": "Some of these results are doubtful; see the notes after them.", "values": {"infrared_active_lines": 78, "strongest_line_cm-1": 440, "its_intensity_km_per_mol": 967, "total_intensity_km_per_mol": 9348, "highest_polar_longitudinal_frequency_cm-1": 853, "lines": [{"frequency_cm-1": 64, "symmetry": "A", "relative_intensity": null, "raman_active": true, "kinetic_energy": "Lu 53%, W 36%"}, {"frequency_cm-1": 64, "symmetry": "B1 (∥ c)", "relative_intensity": 0, "raman_active": true, "kinetic_energy": "Lu 60%, W 35%"}, {"frequency_cm-1": 72, "symmetry": "A", "relative_intensity": null, "raman_active": true, "kinetic_energy": "Lu 66%, W 25%"}, {"frequency_cm-1": 77, "symmetry": "B1 (∥ c)", "relative_intensity": 0, "raman_active": true, "kinetic_energy": "Lu 57%, W 37%"}, {"frequency_cm-1": 78, "symmetry": "B2 (∥ b)", "relative_intensity": 0, "raman_active": true, "kinetic_energy": "Lu 50%, W 34%, O 16%"}, {"frequency_cm-1": 83, "symmetry": "A", "relative_intensity": null, "raman_active": true, "kinetic_energy": "Lu 70%, W 23%"}, {"frequency_cm-1": 83, "symmetry": "B3 (∥ a)", "relative_intensity": 0, "raman_active": true, "kinetic_energy": "Lu 76%, O 15%"}, {"frequency_cm-1": 88, "symmetry": "B1 (∥ c)", "relative_intensity": 2, "raman_active": true, "kinetic_energy": "Lu 78%"}, {"frequency_cm-1": 93, "symmetry": "B2 (∥ b)", "relative_intensity": 0, "raman_active": true, "kinetic_energy": "Lu 94%"}, {"frequency_cm-1": 94, "symmetry": "B2 (∥ b)", "relative_intensity": 2, "raman_active": true, "kinetic_energy": "Lu 59%, W 33%"}, {"frequency_cm-1": 96, "symmetry": "A", "relative_intensity": null, "raman_active": true, "kinetic_energy": "Lu 86%"}, {"frequency_cm-1": 101, "symmetry": "A", "relative_intensity": null, "raman_active": true, "kinetic_energy": "Lu 80%"}, {"frequency_cm-1": 105, "symmetry": "B3 (∥ a)", "relative_intensity": 0, "raman_active": true, "kinetic_energy": "Lu 92%"}, {"frequency_cm-1": 111, "symmetry": "B3 (∥ a)", "relative_intensity": 2, "raman_active": true, "kinetic_energy": "Lu 93%"}, {"frequency_cm-1": 120, "symmetry": "B3 (∥ a)", "relative_intensity": 3, "raman_active": true, "kinetic_energy": "Lu 64%, W 27%"}, {"frequency_cm-1": 124, "symmetry": "B1 (∥ c)", "relative_intensity": 0, "raman_active": true, "kinetic_energy": "Lu 90%"}, {"frequency_cm-1": 129, "symmetry": "A", "relative_intensity": null, "raman_active": true, "kinetic_energy": "Lu 84%"}, {"frequency_cm-1": 133, "symmetry": "B2 (∥ b)", "relative_intensity": 4, "raman_active": true, "kinetic_energy": "Lu 88%"}, {"frequency_cm-1": 147, "symmetry": "B1 (∥ c)", "relative_intensity": 0, "raman_active": true, "kinetic_energy": "Lu 57%, W 21%, O 21%"}, {"frequency_cm-1": 148, "symmetry": "A", "relative_intensity": null, "raman_active": true, "kinetic_energy": "O 39%, Lu 31%, W 30%"}, {"frequency_cm-1": 148, "symmetry": "B3 (∥ a)", "relative_intensity": 2, "raman_active": true, "kinetic_energy": "W 54%, O 38%", "motion": "shifts WO₆ groups"}, {"frequency_cm-1": 154, "symmetry": "B3 (∥ a)", "relative_intensity": 0, "raman_active": true, "kinetic_energy": "Lu 82%"}, {"frequency_cm-1": 155, "symmetry": "B2 (∥ b)", "relative_intensity": 5, "raman_active": true, "kinetic_energy": "Lu 70%, W 18%"}, {"frequency_cm-1": 158, "symmetry": "B1 (∥ c)", "relative_intensity": 3, "raman_active": true, "kinetic_energy": "O 41%, Lu 34%, W 25%"}, {"frequency_cm-1": 163, "symmetry": "B2 (∥ b)", "relative_intensity": 9, "raman_active": true, "kinetic_energy": "Lu 58%, W 26%, O 15%"}, {"frequency_cm-1": 165, "symmetry": "B1 (∥ c)", "relative_intensity": 0, "raman_active": true, "kinetic_energy": "O 58%, Lu 32%"}, {"frequency_cm-1": 166, "symmetry": "B3 (∥ a)", "relative_intensity": 1, "raman_active": true, "kinetic_energy": "W 42%, O 33%, Lu 25%"}, {"frequency_cm-1": 172, "symmetry": "A", "relative_intensity": null, "raman_active": true, "kinetic_energy": "O 38%, Lu 37%, W 25%"}, {"frequency_cm-1": 173, "symmetry": "B2 (∥ b)", "relative_intensity": 2, "raman_active": true, "kinetic_energy": "Lu 50%, W 25%, O 25%"}, {"frequency_cm-1": 173, "symmetry": "B3 (∥ a)", "relative_intensity": 16, "raman_active": true, "kinetic_energy": "Lu 41%, W 36%, O 23%"}, {"frequency_cm-1": 182, "symmetry": "B1 (∥ c)", "relative_intensity": 17, "raman_active": true, "kinetic_energy": "Lu 42%, O 35%, W 23%"}, {"frequency_cm-1": 185, "symmetry": "A", "relative_intensity": null, "raman_active": true, "kinetic_energy": "O 52%, Lu 26%, W 22%"}, {"frequency_cm-1": 186, "symmetry": "B1 (∥ c)", "relative_intensity": 3, "raman_active": true, "kinetic_energy": "Lu 53%, O 36%"}, {"frequency_cm-1": 191, "symmetry": "B2 (∥ b)", "relative_intensity": 8, "raman_active": true, "kinetic_energy": "W 42%, Lu 40%, O 18%"}, {"frequency_cm-1": 198, "symmetry": "A", "relative_intensity": null, "raman_active": true, "kinetic_energy": "O 35%, Lu 34%, W 31%"}, {"frequency_cm-1": 204, "symmetry": "B3 (∥ a)", "relative_intensity": 2, "raman_active": true, "kinetic_energy": "Lu 43%, O 34%, W 23%"}, {"frequency_cm-1": 204, "symmetry": "B2 (∥ b)", "relative_intensity": 0, "raman_active": true, "kinetic_energy": "O 84%", "motion": "turns WO₆ groups"}, {"frequency_cm-1": 235, "symmetry": "B3 (∥ a)", "relative_intensity": 4, "raman_active": true, "kinetic_energy": "O 91%", "motion": "bends WO₆ groups"}, {"frequency_cm-1": 236, "symmetry": "A", "relative_intensity": null, "raman_active": true, "kinetic_energy": "O 67%, W 20%"}, {"frequency_cm-1": 248, "symmetry": "A", "relative_intensity": null, "raman_active": true, "kinetic_energy": "O 89%", "motion": "turns WO₆ groups"}, {"frequency_cm-1": 251, "symmetry": "B2 (∥ b)", "relative_intensity": 19, "raman_active": true, "kinetic_energy": "O 77%, W 16%"}, {"frequency_cm-1": 254, "symmetry": "B1 (∥ c)", "relative_intensity": 0, "raman_active": true, "kinetic_energy": "O 66%, Lu 18%, W 17%"}, {"frequency_cm-1": 267, "symmetry": "B2 (∥ b)", "relative_intensity": 2, "raman_active": true, "kinetic_energy": "O 75%, W 21%"}, {"frequency_cm-1": 269, "symmetry": "B1 (∥ c)", "relative_intensity": 9, "raman_active": true, "kinetic_energy": "O 81%"}, {"frequency_cm-1": 270, "symmetry": "B3 (∥ a)", "relative_intensity": 11, "raman_active": true, "kinetic_energy": "O 91%"}, {"frequency_cm-1": 278, "symmetry": "A", "relative_intensity": null, "raman_active": true, "kinetic_energy": "O 87%", "motion": "bends WO₆ groups"}, {"frequency_cm-1": 283, "symmetry": "B3 (∥ a)", "relative_intensity": 66, "raman_active": true, "kinetic_energy": "O 82%, W 17%", "motion": "bends WO₆ groups"}, {"frequency_cm-1": 287, "symmetry": "B2 (∥ b)", "relative_intensity": 7, "raman_active": true, "kinetic_energy": "O 90%", "motion": "bends WO₆ groups"}, {"frequency_cm-1": 288, "symmetry": "B1 (∥ c)", "relative_intensity": 0, "raman_active": true, "kinetic_energy": "O 76%, W 17%", "motion": "bends WO₆ groups"}, {"frequency_cm-1": 305, "symmetry": "A", "relative_intensity": null, "raman_active": true, "kinetic_energy": "O 92%", "motion": "bends WO₆ groups"}, {"frequency_cm-1": 308, "symmetry": "B1 (∥ c)", "relative_intensity": 9, "raman_active": true, "kinetic_energy": "O 93%", "motion": "bends WO₆ groups"}, {"frequency_cm-1": 313, "symmetry": "B3 (∥ a)", "relative_intensity": 19, "raman_active": true, "kinetic_energy": "O 91%", "motion": "bends WO₆ groups"}, {"frequency_cm-1": 315, "symmetry": "B2 (∥ b)", "relative_intensity": 15, "raman_active": true, "kinetic_energy": "O 98%", "motion": "bends WO₆ groups"}, {"frequency_cm-1": 325, "symmetry": "B1 (∥ c)", "relative_intensity": 57, "raman_active": true, "kinetic_energy": "O 95%", "motion": "bends WO₆ groups"}, {"frequency_cm-1": 330, "symmetry": "B3 (∥ a)", "relative_intensity": 3, "raman_active": true, "kinetic_energy": "O 99%", "motion": "bends WO₆ groups"}, {"frequency_cm-1": 331, "symmetry": "B2 (∥ b)", "relative_intensity": 0, "raman_active": true, "kinetic_energy": "O 99%", "motion": "bends WO₆ groups"}, {"frequency_cm-1": 343, "symmetry": "A", "relative_intensity": null, "raman_active": true, "kinetic_energy": "O 98%", "motion": "bends WO₆ groups"}, {"frequency_cm-1": 356, "symmetry": "B2 (∥ b)", "relative_intensity": 30, "raman_active": true, "kinetic_energy": "O 95%", "motion": "stretches Lu–O"}, {"frequency_cm-1": 358, "symmetry": "B1 (∥ c)", "relative_intensity": 87, "raman_active": true, "kinetic_energy": "O 84%", "motion": "bends WO₆ groups"}, {"frequency_cm-1": 368, "symmetry": "B3 (∥ a)", "relative_intensity": 54, "raman_active": true, "kinetic_energy": "O 96%", "motion": "stretches Lu–O"}, {"frequency_cm-1": 371, "symmetry": "A", "relative_intensity": null, "raman_active": true, "kinetic_energy": "O 92%", "motion": "bends WO₆ groups"}, {"frequency_cm-1": 381, "symmetry": "A", "relative_intensity": null, "raman_active": true, "kinetic_energy": "O 87%", "motion": "bends WO₆ groups"}, {"frequency_cm-1": 392, "symmetry": "B2 (∥ b)", "relative_intensity": 22, "raman_active": true, "kinetic_energy": "O 96%", "motion": "bends WO₆ groups"}, {"frequency_cm-1": 393, "symmetry": "A", "relative_intensity": null, "raman_active": true, "kinetic_energy": "O 95%", "motion": "bends WO₆ groups"}, {"frequency_cm-1": 395, "symmetry": "B1 (∥ c)", "relative_intensity": 9, "raman_active": true, "kinetic_energy": "O 92%", "motion": "bends WO₆ groups"}, {"frequency_cm-1": 412, "symmetry": "B3 (∥ a)", "relative_intensity": 5, "raman_active": true, "kinetic_energy": "O 99%", "motion": "bends WO₆ groups"}, {"frequency_cm-1": 435, "symmetry": "B3 (∥ a)", "relative_intensity": 38, "raman_active": true, "kinetic_energy": "O 94%", "motion": "bends WO₆ groups"}, {"frequency_cm-1": 439, "symmetry": "B1 (∥ c)", "relative_intensity": 5, "raman_active": true, "kinetic_energy": "O 99%", "motion": "bends WO₆ groups"}, {"frequency_cm-1": 440, "symmetry": "B2 (∥ b)", "relative_intensity": 100, "raman_active": true, "kinetic_energy": "O 93%", "motion": "bends WO₆ groups"}, {"frequency_cm-1": 455, "symmetry": "B1 (∥ c)", "relative_intensity": 13, "raman_active": true, "kinetic_energy": "O 93%", "motion": "bends WO₆ groups"}, {"frequency_cm-1": 468, "symmetry": "A", "relative_intensity": null, "raman_active": true, "kinetic_energy": "O 98%", "motion": "bends WO₆ groups"}, {"frequency_cm-1": 479, "symmetry": "B3 (∥ a)", "relative_intensity": 47, "raman_active": true, "kinetic_energy": "O 98%", "motion": "bends WO₆ groups"}, {"frequency_cm-1": 480, "symmetry": "B2 (∥ b)", "relative_intensity": 0, "raman_active": true, "kinetic_energy": "O 96%", "motion": "bends WO₆ groups"}, {"frequency_cm-1": 498, "symmetry": "A", "relative_intensity": null, "raman_active": true, "kinetic_energy": "O 97%", "motion": "bends WO₆ groups"}, {"frequency_cm-1": 503, "symmetry": "B2 (∥ b)", "relative_intensity": 11, "raman_active": true, "kinetic_energy": "O 97%", "motion": "bends WO₆ groups"}, {"frequency_cm-1": 515, "symmetry": "B1 (∥ c)", "relative_intensity": 4, "raman_active": true, "kinetic_energy": "O 99%", "motion": "bends WO₆ groups"}, {"frequency_cm-1": 518, "symmetry": "B3 (∥ a)", "relative_intensity": 1, "raman_active": true, "kinetic_energy": "O 98%", "motion": "stretches W–O antisymmetrically"}, {"frequency_cm-1": 539, "symmetry": "B3 (∥ a)", "relative_intensity": 0, "raman_active": true, "kinetic_energy": "O 99%", "motion": "bends WO₆ groups"}, {"frequency_cm-1": 541, "symmetry": "A", "relative_intensity": null, "raman_active": true, "kinetic_energy": "O 99%", "motion": "bends WO₆ groups"}, {"frequency_cm-1": 548, "symmetry": "B1 (∥ c)", "relative_intensity": 0, "raman_active": true, "kinetic_energy": "O 99%", "motion": "bends WO₆ groups"}, {"frequency_cm-1": 551, "symmetry": "B3 (∥ a)", "relative_intensity": 1, "raman_active": true, "kinetic_energy": "O 99%", "motion": "bends WO₆ groups"}, {"frequency_cm-1": 556, "symmetry": "A", "relative_intensity": null, "raman_active": true, "kinetic_energy": "O 99%", "motion": "bends WO₆ groups"}, {"frequency_cm-1": 568, "symmetry": "B2 (∥ b)", "relative_intensity": 43, "raman_active": true, "kinetic_energy": "O 99%", "motion": "stretches W–O antisymmetrically"}, {"frequency_cm-1": 570, "symmetry": "B2 (∥ b)", "relative_intensity": 16, "raman_active": true, "kinetic_energy": "O 98%", "motion": "stretches Lu–O"}, {"frequency_cm-1": 575, "symmetry": "B1 (∥ c)", "relative_intensity": 16, "raman_active": true, "kinetic_energy": "O 99%", "motion": "stretches W–O antisymmetrically"}, {"frequency_cm-1": 604, "symmetry": "A", "relative_intensity": null, "raman_active": true, "kinetic_energy": "O 96%", "motion": "stretches W–O antisymmetrically"}, {"frequency_cm-1": 604, "symmetry": "B3 (∥ a)", "relative_intensity": 10, "raman_active": true, "kinetic_energy": "O 100%", "motion": "stretches W–O antisymmetrically"}, {"frequency_cm-1": 613, "symmetry": "B2 (∥ b)", "relative_intensity": 15, "raman_active": true, "kinetic_energy": "O 98%", "motion": "stretches Lu–O"}, {"frequency_cm-1": 616, "symmetry": "A", "relative_intensity": null, "raman_active": true, "kinetic_energy": "O 97%", "motion": "stretches W–O antisymmetrically"}, {"frequency_cm-1": 621, "symmetry": "B1 (∥ c)", "relative_intensity": 3, "raman_active": true, "kinetic_energy": "O 99%", "motion": "stretches Lu–O"}, {"frequency_cm-1": 637, "symmetry": "B1 (∥ c)", "relative_intensity": 2, "raman_active": true, "kinetic_energy": "O 97%", "motion": "stretches W–O antisymmetrically"}, {"frequency_cm-1": 637, "symmetry": "B2 (∥ b)", "relative_intensity": 4, "raman_active": true, "kinetic_energy": "O 96%", "motion": "stretches W–O antisymmetrically"}, {"frequency_cm-1": 641, "symmetry": "B3 (∥ a)", "relative_intensity": 53, "raman_active": true, "kinetic_energy": "O 97%", "motion": "stretches W–O antisymmetrically"}, {"frequency_cm-1": 647, "symmetry": "A", "relative_intensity": null, "raman_active": true, "kinetic_energy": "O 97%", "motion": "stretches W–O antisymmetrically"}, {"frequency_cm-1": 651, "symmetry": "B2 (∥ b)", "relative_intensity": 2, "raman_active": true, "kinetic_energy": "O 98%", "motion": "stretches W–O antisymmetrically"}, {"frequency_cm-1": 658, "symmetry": "B1 (∥ c)", "relative_intensity": 26, "raman_active": true, "kinetic_energy": "O 95%", "motion": "stretches W–O antisymmetrically"}, {"frequency_cm-1": 698, "symmetry": "B2 (∥ b)", "relative_intensity": 2, "raman_active": true, "kinetic_energy": "O 95%", "motion": "stretches W–O antisymmetrically"}, {"frequency_cm-1": 701, "symmetry": "A", "relative_intensity": null, "raman_active": true, "kinetic_energy": "O 97%", "motion": "stretches W–O antisymmetrically"}, {"frequency_cm-1": 719, "symmetry": "B1 (∥ c)", "relative_intensity": 26, "raman_active": true, "kinetic_energy": "O 97%", "motion": "stretches W–O antisymmetrically"}, {"frequency_cm-1": 728, "symmetry": "B3 (∥ a)", "relative_intensity": 0, "raman_active": true, "kinetic_energy": "O 91%", "motion": "stretches W–O antisymmetrically"}, {"frequency_cm-1": 765, "symmetry": "B3 (∥ a)", "relative_intensity": 0, "raman_active": true, "kinetic_energy": "O 95%", "motion": "stretches W–O"}, {"frequency_cm-1": 832, "symmetry": "B1 (∥ c)", "relative_intensity": 10, "raman_active": true, "kinetic_energy": "O 99%", "motion": "stretches W–O symmetrically"}, {"frequency_cm-1": 839, "symmetry": "A", "relative_intensity": null, "raman_active": true, "kinetic_energy": "O 100%", "motion": "stretches W–O symmetrically"}, {"frequency_cm-1": 843, "symmetry": "B2 (∥ b)", "relative_intensity": 1, "raman_active": true, "kinetic_energy": "O 99%", "motion": "stretches W–O symmetrically"}, {"frequency_cm-1": 847, "symmetry": "B3 (∥ a)", "relative_intensity": 4, "raman_active": true, "kinetic_energy": "O 98%", "motion": "stretches W–O"}]}, "structure": {"cell": {"a": 5.135, "b": 8.94, "c": 9.753}, "sites": [["Lu", "4a", 0.0147, 0.1038, 0.4674], ["Lu", "4a", 0.04, 0.2194, 0.8736], ["W", "4a", 0.0376, 0.4948, 0.3448], ["O", "4a", 0.09, 0.8421, 0.032], ["O", "4a", 0.1778, 0.6381, 0.8182], ["O", "4a", 0.1776, 0.9543, 0.302], ["O", "4a", 0.1975, 0.6412, 0.2345], ["O", "4a", 0.2345, 0.1155, 0.0699], ["O", "4a", 0.2468, 0.5896, 0.4955]], "relaxed_in": "r²SCAN", "starting_structure": "a calculated one from the Alexandria database"}, "ground_state": {"method": "r²SCAN", "program": "dft", "energy_above_hull_meV_per_atom": 25, "magnetic_order": "none"}, "notes_on_the_results": {"notes": ["The second strongest line, at 358 cm⁻¹, is 87% as strong as the strongest, so a small error could make them change places.", "The Born charges, as means over directions and each element's atoms, are 3.99 for Lu, 6.90 for W and −2.48 for O. A line's dipole needn't follow from the mean Born charges, since their principal values run from −4.27 to −1.02 for O.", "The remaining notes are on the crystal's structure and ground state.", "The crystal lies 25 meV per atom above another structure of this formula, a measured one (COD 7712111) in space group P2/c.", "The ground state's band edges weren't searched for again with spin–orbit coupling, so its gap with that may be too wide."]}, "run_times": {"this_property": ["r²SCAN DFPT Γ-point phonons, permittivity and Born charges with their ground state (36 atoms, 24 k-points, further k-points of its own for the field's response): 3.0 min on 16 vCPUs (AMD EPYC)."]}}